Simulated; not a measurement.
{"formula": "SnO2", "space_group": "P4_2/mnm", "property": "point defect", "of": {"defect": "N on O's site"}, "method": {"name": "HSE06 supercell at one k-point, with the atoms held where r²SCAN left them after a search in PBEsol, and corrected for its size", "program": "VASP 6.6.1, with our DFT code for the band gap and the permittivities, and pydefect 0.10.1 for the correction", "known_error": "Only two deep acceptors' levels were checked, which were 0.06 and 0.13 eV deeper than measured."}, "notes": ["Charges from +1 to −1 were calculated, in a supercell of 72 atoms whose images lie 9.5 Å apart. There, at one mean-value k-point, away from Γ, VASP relaxed six defect structures with PBEsol, and then, with r²SCAN, the best at each charge that the defect held. A relaxation stops, often at its first step in the second functional, once it is predicted to gain under 4 meV more in the first or 8 meV in the second, and that gain is counted. One that runs out of steps may have up to 50 meV left. The size correction (after Kumagai and Oba) uses a static permittivity of 9.6 to 11.9 by axis.", "VASP then ran HSE06 on three of the defect's structures and on the perfect cell, with the atoms held. Those are the states that were stable in r²SCAN or might become so, and the hybrid hasn't tested any other charge. The valence-band top is the perfect cell's highest level, moved by r²SCAN's step from its k-point to the true top, and the gap of 2.8 eV is HSE06's by our DFT code. These values leave out spin–orbit coupling, which hardly changes the ground state's gap.", "Only the nearest neighbours are listed, so longer bonds may be left out.", "The remaining notes are on the crystal's structure and ground state.", "The gap of an oxide of Zn, Cd, In or tetravalent Sn in r²SCAN is often half the real one."], "caution": "Some of these results are doubtful; see the notes after them.", "values": {"host_band_gap_eV": 2.84, "stable_charges": [0, -1], "further_charges_may_be_stable": true, "transition_levels": [{"charges": "0/-1", "above_valence_band_eV": 2.48, "below_conduction_band_eV": 0.36}]}, "structure": {"cell": {"a": 4.76, "c": 3.201}, "sites": [["Sn", "2a", 0, 0, 0], ["O", "4f", 0.3059, 0.3059, 0]], "relaxed_in": "r²SCAN", "starting_structure": "a calculated one from the Materials Project"}, "ground_state": {"method": "r²SCAN", "program": "our DFT code", "energy_above_hull_meV_per_atom": 0, "magnetic_order": "none"}, "notes_on_the_results": {"notes": ["The study in r²SCAN has these doubts. At a charge of +1, but for the move of the valence-band top to HSE06's, holes are bound hardly more deeply than in the perfect crystal, if at all, and may lie on the host. So that charge isn't counted. Whether a charge more positive than 0 is stable isn't known, since that turns on an energy that this method can't give. The hybrid ran only on its structures, so a level beside a charge of +1 isn't settled here either.", "As the Fermi level rises through the gap, the defect's charge goes from 0 to −1. (0/−1) lies 2.48 eV above the valence-band top and 0.36 eV below the conduction-band bottom. No positive state was found to be stable in the gap.", "Counting from the valence-band top, the study from r²SCAN's energies, in the same gap, has (+1/0) at 0.09 eV; (0/−1) at 2.54 eV. Not all of that study's levels are settled.", "At a charge of −1, it has 3 Sn at 2.01 Å, where O had 3 Sn at 2.06 Å. At a charge of 0, with one unpaired electron and 83% of the atoms' spin on one N, it has 3 Sn at 2.10 Å, where O had 3 Sn at 2.06 Å.", "HSE06 often makes so wide a gap too narrow, by a few tenths of an eV or, in the widest, by over 2 eV, so levels may lie further from one edge or both than is given, and one just inside the true gap may be missed.", "The remaining notes are on the crystal's structure and ground state.", "The crystal's relaxation began in space group Pnnm with 6 atoms in the primitive cell, and ended within 0.03 Å of the higher symmetry of space group P4_2/mnm."]}, "run_times": {"this_property": ["Our DFT code, r²SCAN single point (6 atoms, 175 k-points): 5 s on 4 vCPUs (AMD EPYC).", "Our DFT code, HSE06 single point (6 atoms, 175 k-points): 10 s on 16 vCPUs (AMD EPYC).", "Our DFT code, r²SCAN single point with band energies (6 atoms, 250 k-points, bands at 4 k-points): 5 s on 4 vCPUs (AMD EPYC).", "Our DFT code, r²SCAN DFPT Γ-point phonons, permittivity and Born charges with their ground state (6 atoms, 192 k-points, further k-points of its own for the field's response): 42 s on 4 vCPUs (AMD EPYC).", "pydefect, finite-size charge corrections, 8 runs: 2 to 3 s each on 4 vCPUs (AMD EPYC), summing to 17 s.", "Its runs, timed or not, include those on the perfect crystal, and the semilocal search for the defect's structures."]}}